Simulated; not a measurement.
{"formula": "Ba2Pd3Ga4Ge", "space_group": "P-4m2", "property": "plasma frequency and Fermi velocity", "method": {"name": "r²SCAN", "program": "The DFT code and BoltzTraP2 26.3.1", "known_error": "In our tests on 28 metals, its plasma frequencies missed the measured ones by 13% in the median and were mostly too high, most of all in the magnets Fe and FeSn, at 1.7 and 2.6 times the measured."}, "notes": ["BoltzTraP2 interpolated the bands from 1507 irreducible k-points. The sums over the Fermi surface are at 300 K, without spin–orbit coupling. The plasma frequency is Drude's, unscreened. All electrons are taken to have one mean free path λ, which isn't calculated. Correlations that make electrons heavier are left out."], "structure": {"cell": {"a": 4.511, "c": 10.582}, "sites": [["Ba", "2g", 0, 0.5, 0.2481], ["Pd", "1a", 0, 0, 0], ["Pd", "2g", 0, 0.5, 0.6204], ["Ga", "1c", 0.5, 0.5, 0.5], ["Ga", "1d", 0, 0, 0.5], ["Ga", "2g", 0, 0.5, 0.8693], ["Ge", "1b", 0.5, 0.5, 0]], "relaxed_in": "r²SCAN", "starting_structure": "a calculated one from the Alexandria database"}, "values": {"plasma_frequency_eV": 3.81, "rms_fermi_velocity_1e5_m_per_s": 4.71, "resistivity_times_mean_free_path_1e-16_ohm_m2": 17.3, "lowest_plasma_frequency_eV": 1.88, "highest_plasma_frequency_eV": 4.47, "resistivity_times_mean_free_path_along_best_axis_1e-16_ohm_m2": 12.7, "resistivity_times_mean_free_path_along_worst_axis_1e-16_ohm_m2": 62.8}, "ground_state": {"method": "r²SCAN", "program": "dft", "energy_above_hull_meV_per_atom": 68, "magnetic_order": "none"}, "notes_on_the_results": {"notes": ["The plasma frequency is 4.47 eV in the ab plane and 1.88 along c, with a root mean square of 3.81. On their own k-mesh, these sums have 0.54 states per eV and atom at the Fermi level.", "The resistivity times λ is 12.7 × 10⁻¹⁶ Ω m² in the ab plane and 62.8 along c, with a harmonic mean of 17.3."]}, "run_times": {"this_property": ["r²SCAN single point with band energies (10 atoms, 196 k-points, bands at 42 k-points): 29 s on 4 vCPUs (AMD EPYC).", "r²SCAN single point with band energies, 8 runs (10 atoms, 196 k-points): from 15 s (bands at 105 k-points) to 61 s (bands at 1,507 k-points) on 16 vCPUs (AMD EPYC), summing to 4.6 min.", "BoltzTraP2, band interpolation and Boltzmann transport, 5 runs (10 atoms, 7 bands): from 3 s (42 irreducible k-points) to 18 s (1,507 irreducible k-points) on 4 vCPUs (AMD EPYC), summing to 35 s.", "Together these used 78 vCPU-minutes."]}}